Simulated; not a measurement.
{"formula": "SrYAuSi3", "space_group": "Fmmm", "property": "electric field gradients and quadrupole couplings", "method": {"name": "r²SCAN", "program": "dft", "known_error": "These runs use's own PAW data, which differ from the ground state's."}, "notes": ["The gradients are for atoms at rest. Vzz is the tensor's principal value of largest size. A coupling is the size of eQVzz/h, for the isotope's tabulated quadrupole moment Q (Stone, IAEA, INDC(NDS)-0833, 2021). A site's number counts its element's sites in the structure's order.", "Spin–orbit coupling is left out, which can move the gradients at and beside Au. In our tests it moved some heavy elements' by next to nothing, and Bi's in Bi₂Se₃ by over half."], "caution": "Some of these results are doubtful; see the notes after them.", "structure": {"cell": {"a": 8.25, "b": 8.677, "c": 14.389}, "sites": [["Sr", "8f", 0.25, 0.25, 0.25], ["Y", "8h", 0, 0.2409, 0], ["Au", "8i", 0, 0, 0.3355], ["Si", "8i", 0, 0, 0.1609], ["Si", "16n", 0.2468, 0, 0.08]], "relaxed_in": "r²SCAN", "starting_structure": "a calculated one from the Open Quantum Materials Database"}, "values": {"sites": {"Sr": {"Vzz_1e21_V_per_m2": 1.44, "asymmetry": 0.01, "isotope": "87Sr", "quadrupole_coupling_size_MHz": 10.6, "highest_NQR_line_MHz": 1.77}, "Y": {"Vzz_1e21_V_per_m2": -2.2, "asymmetry": 0.39}, "Au": {"Vzz_1e21_V_per_m2": 26.2, "asymmetry": 0.14, "Vzz_axis": "along b", "isotope": "197Au", "quadrupole_coupling_size_MHz": 347, "highest_NQR_line_MHz": 174}, "Si1": {"Vzz_1e21_V_per_m2": 1.63, "asymmetry": 1.0}, "Si2": {"Vzz_1e21_V_per_m2": 1.15, "asymmetry": 0.76}}}, "ground_state": {"method": "r²SCAN", "program": "dft", "energy_above_hull_meV_per_atom": 34, "magnetic_order": "none"}, "notes_on_the_results": {"notes": ["By Löwdin's projections in the DFT code, Au's d orbitals hold 9.55 electrons, and dxy + dx²−y² − (dxz + dyz)/2 − dz² is −0.08, with z along the axis of Vzz. These counts move charge from anions to cations, so they compare only between sites with like neighbours, and to about 0.03 electron. A positive imbalance makes Vzz more positive, but uneven p orbitals, which aren't counted, often outweigh it.", "The gradient at Au is less sure than the known error says. Those of linear gold(I) were 11 to 38% too small, and those of square-planar gold(III) up to 1.9 mm/s off, most of all where the measured one is near zero.", "At Sr, Y, Si1 and Si2, a coarser mesh of k-points may change the gradient by up to a quarter, or by 0.04 × 10²¹ V/m² where it is small.", "Where the asymmetry is near 1, Vzz's sign and axis say little."]}, "run_times": {"this_property": ["r²SCAN single point with electric field gradients (12 atoms, 864 k-points): 68 s on 4 vCPUs (Intel Xeon).", "r²SCAN single point with electric field gradients on a coarser k-mesh as a check (12 atoms, 360 k-points): 23 s on 4 vCPUs (Intel Xeon).", "r²SCAN single point (12 atoms, 360 k-points): 13 s on 16 vCPUs (AMD EPYC).", "Together these used 9.5 vCPU-minutes."]}}